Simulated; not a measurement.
{"series": "desorption of a radical, as the crystal changes (reaction: H* → H(g); face: (000-1); cover of the other sites: H; other atom's group: H)", "what_changes": "the crystal", "about": "These values are gathered from the members' own records, and the series may have further members that aren't given here. A pair of members is compared in the methods that have both. The methods disagree on it if two put it in opposite orders, each by more than any stated margin, and it's otherwise too close to tell if one is within that margin. Signs are counted likewise. A percentage is null where the mean size is within the margin. Agreement between methods doesn't show that they're right.", "quantities": [{"quantity": "the desorption energy, in eV", "methods_and_checks": ["Plane-wave PAW DFT on slabs in the DFT code, with no zero-point terms. A learned potential proposed the structures, r²SCAN+rVV10 converged them, and any other method is a single point on those. Too few measurements were found to check this sort of step. Against the measured barrier to methyl's desorption from GaAs(001), whose face and coverage needn't be ours, r²SCAN+rVV10 was 0.37 eV too low (19% of its size). On the same structures the error was 0.26 eV (13%) in HSE06-D3(BJ), 0.36 eV (18%) in rev-vdW-DF2, 0.74 eV (38%) in RPBE. RPBE has no dispersion term, so can put a state that dispersion binds, as it does a large adsorbed molecule, far too high. The methods' agreement is therefore also counted without it."], "members": [{"member": "4H-SiC, at a surface C atom", "r²SCAN+rVV10": 4.4, "HSE06-D3(BJ)": 4.46, "rev-vdW-DF2": 4.52, "RPBE": 4.25, "ωB97M-V": 4.67}, {"member": "AlN, at a surface N atom, with one top atom in four uncovered", "r²SCAN+rVV10": 4.73, "HSE06-D3(BJ)": 4.85, "rev-vdW-DF2": 4.78, "RPBE": 4.53}, {"member": "GaN, at a surface N atom, with one top atom in four uncovered", "r²SCAN+rVV10": 4.72, "HSE06-D3(BJ)": 4.85, "rev-vdW-DF2": 4.81, "RPBE": 4.54}, {"member": "InN, at a surface N atom, with one top atom in four uncovered", "r²SCAN+rVV10": 4.7, "HSE06-D3(BJ)": 4.79, "rev-vdW-DF2": 4.78, "RPBE": 4.53}], "agreement": {"margin": 0.03, "all methods but RPBE": {"on_each_member's_sign": {"agree": 4, "disagree": 0}, "on_each_pair's_order": {"agree": 3, "disagree": 0, "too_close_to_tell": 3}}, "all methods": {"on_each_member's_sign": {"agree": 4, "disagree": 0}, "on_each_pair's_order": {"agree": 3, "disagree": 0, "too_close_to_tell": 3}}, "HSE06-D3(BJ) against r²SCAN+rVV10": {"on_each_member's_sign": {"agree": 4, "disagree": 0}, "on_each_pair's_order": {"agree": 3, "disagree": 0, "too_close_to_tell": 3}, "mean_difference": 0.1, "mean_absolute_difference_as_percent_of_the_mean_size": 2.2, "mean_absolute_difference_in_changes_between_members_as_percent_of_their_mean_size": 23.8}, "rev-vdW-DF2 against r²SCAN+rVV10": {"on_each_member's_sign": {"agree": 4, "disagree": 0}, "on_each_pair's_order": {"agree": 3, "disagree": 0, "too_close_to_tell": 3}, "mean_difference": 0.085, "mean_absolute_difference_as_percent_of_the_mean_size": 1.8, "mean_absolute_difference_in_changes_between_members_as_percent_of_their_mean_size": 21.8}, "RPBE against r²SCAN+rVV10": {"on_each_member's_sign": {"agree": 4, "disagree": 0}, "on_each_pair's_order": {"agree": 3, "disagree": 0, "too_close_to_tell": 3}, "mean_difference": -0.175, "mean_absolute_difference_as_percent_of_the_mean_size": 3.8, "mean_absolute_difference_in_changes_between_members_as_percent_of_their_mean_size": 15.8}}}]}